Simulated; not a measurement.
{"formula": "GaHf4S8", "space_group": "F-43m", "property": "optical response and colour of a metal", "method": {"name": "r²SCAN", "program": "dft", "known_error": "In our tests on 21 metals, its reflectance near 633 nm missed the measured one by 4 percentage points in the median, but by 19 to 28 in copper, TiN and AuAl₂, and in an earlier test by 38 in VN."}, "notes": ["The spectrum is that of independent particles, without local fields or spin–orbit coupling. The free electrons' damping isn't calculated, but taken as 0.1 eV. The transitions between bands are smeared by 0.1 eV, and their lifetimes, which would smooth peaks and dips, are left out.", "A reflectance is a flat surface's at normal incidence, and the colour is that of its mirror reflection in daylight. They and ε are means over polarisations. The film is free-standing and has that mean ε, and the sunlight is AM1.5G. The sphere is far smaller than the wavelength, and a value for a range is a mean over photon energy. The dip is the lowest clear local minimum from 390 to 750 nm, and its place is only rough.", "The lowest plasmon is taken as the first energy at which ε₁ rises through zero with an ε₂ under 2, or under 5 if that zero is sharp. The strongest peak of energy loss can lie far higher."], "caution": "The crystal's structure or ground state is in some doubt; see the notes after the results.", "values": {"unscreened_plasma_energy_of_free_electrons_eV": 2.9, "lowest_plasmon_eV": 1.61, "interband_onset_eV": null, "width_of_clear_window_above_plasmon_eV": 0.0, "reflectance_percent": {"450 nm": 26, "550 nm": 14, "633 nm": 11, "650 nm": 10}, "permittivity_at_633_nm": {"ε1": 3.2, "ε2": 1.5}, "dip_in_reflectance": {"wavelength_nm": 720, "reflectance_percent": 5}, "interband_ε2": {"0.5 eV": 30, "0.75 eV": 18, "1 eV": 6.9, "1.25 eV": 4.5, "1.5 eV": 1.7, "2 eV": 1.4, "3 eV": 5.7, "5 eV": 3.7}, "colour_CIELAB": {"L*": 45, "a*": 1, "b*": -21, "C*": 21}, "sunlight_absorbed_by_an_opaque_piece_percent": 63, "daylight_through_a_10_nm_film_percent": 85, "absorption_of_a_small_sphere_in_water_um2_per_um3": {"400 to 700 nm": 4.8, "700 to 1350 nm": 23}, "mean_interband_ε2_from_800_to_2500_nm": 11}, "structure": {"cell": {"a": 10.405}, "sites": [["Ga", "4a", 0, 0, 0], ["Hf", "16e", 0.3803, 0.3803, 0.3803], ["S", "16e", 0.1309, 0.1309, 0.1309], ["S", "16e", 0.6228, 0.6228, 0.6228]], "relaxed_in": "r²SCAN", "starting_structure": "a calculated one from the Alexandria database"}, "ground_state": {"method": "r²SCAN", "program": "dft", "energy_above_hull_meV_per_atom": 85, "magnetic_order": "none"}, "notes_on_the_results": {"notes": ["With the transitions between bands, the lowest plasmon lies at 1.61 eV, where the mean ε₁ rises through zero and ε₂, with the free electrons' part, is 1.4.", "Up to 8 eV, the mean ε₂ of the transitions between bands has local peaks of 10 at 3.2 eV and 10 at 6.6 eV. It is already over 1 at 0.3 eV, the lowest energy that is looked at, so no onset is given. But it falls under 1 higher up. Counting only energies below 5 eV, it stays there longest from 2.20 eV, and that stretch ends at 2.58 eV. It is over 1 at the plasmon, so no clear window, in which it would stay under 1, opens there.", "Between 0.5 and 5 eV, a small sphere of it in water absorbs with its most prominent peak at 1.42 eV, where its cross-section for each volume is 57 μm² per μm³ and ε is −2.8 + 2.5i. The sphere's plasmon needs ε₁ near −3.5 and a small ε₂.", "The remaining notes are on the crystal's structure and ground state.", "Another structure of this formula, one from Alexandria in space group R-3m, lies 28 meV per atom below the crystal."]}, "run_times": {"this_property": ["r²SCAN single point with independent-particle optics (13 atoms, 6×6×6 k-mesh, 184 bands, k·p interpolation between the k-points): 87 s on 4 vCPUs (Intel Xeon)."]}}